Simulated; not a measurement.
{"formula": "Rb2HgSnTe4", "space_group": "I-42m", "property": "band gap under pressure", "method": {"name": "r²SCAN+rVV10, from cells of slightly less and more volume with the shape and atoms relaxed, at 0 K", "program": "dft", "known_error": "In our tests of r²SCAN on nine mostly stiff crystals without moments, the gap's dE/d ln V was on average 1.0 eV from the measured one and its dE/dP 7 meV per GPa, though a soft crystal's error per GPa can be many times that."}, "notes": ["The slopes leave out spin–orbit coupling, which can change them.", "The remaining notes are on the crystal's structure and ground state.", "Without spin–orbit coupling, a narrow gap in r²SCAN+rVV10 of a compound of Sb, Te, Hg or Tl can be too wide as well as too narrow.", "With spin–orbit coupling a gap in r²SCAN+rVV10 is usually too narrow, so it needn't be nearer the real one than the gap without."], "values": {"gap_slope_with_pressure_meV_per_GPa": -80.3, "gap_slope_with_log_volume_eV": 1.61, "least_direct_gap_slope_with_log_volume_eV": 1.64, "hydrostatic_bulk_modulus_GPa": 20.0}, "structure": {"cell": {"a": 8.789, "c": 7.418}, "sites": [["Rb", "4c", 0, 0.5, 0], ["Hg", "2a", 0, 0, 0], ["Sn", "2b", 0, 0, 0.5], ["Te", "8i", 0.1726, 0.1726, 0.2615]], "relaxed_in": "r²SCAN+rVV10", "starting_structure": "a measured one from the Crystallography Open Database"}, "ground_state": {"method": "r²SCAN+rVV10", "program": "dft", "energy_above_hull_meV_per_atom": 0, "band_gap_eV": 0.8, "band_gap_with_spin_orbit_eV": 0.59, "magnetic_order": "none"}, "notes_on_the_results": {"notes": ["With 2% less and more volume (steps of 0.02 in ln V), and the shape and atoms relaxed, the pressure changes by +0.42 and −0.38 GPa, which is a bulk modulus of 20.0 GPa. Each 1% of volume changes a by 0.38% and c by 0.25%.", "The r²SCAN+rVV10 gap changes by −32 meV when squeezed and by +32 meV when stretched, so dE/d ln V is 1.61 eV and dE/dP is −80.3 meV per GPa.", "The least direct gap changes by −36 meV when squeezed and by +29 meV when stretched, so its dE/d ln V is 1.64 eV and its dE/dP is −81.9 meV per GPa."]}, "run_times": {"this_property": ["r²SCAN+rVV10 relaxation in a fixed cell, 5 runs (8 atoms, 5×5×5 k-mesh): from 7 s (1 step) to 19 s (3 steps) on 16 vCPUs (AMD EPYC), summing to 56 s.", "r²SCAN+rVV10 single point with band energies, 3 runs (8 atoms, 32 k-points, bands at 16 k-points): 13 to 15 s each on 4 vCPUs (AMD EPYC), summing to 42 s.", "Together these used 18 vCPU-minutes."]}}